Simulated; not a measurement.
{"formula": "SrBiRhO6", "space_group": "P-31c", "property": "magnetic ground state among collinear orders", "method": {"name": "r²SCAN", "program": "dft", "known_error": "On oxides and halides that come out as metals without a U in our tests, it told rightly whether a magnet has a net moment or is an antiferromagnet in 25 of 44, and gave moments to 32 of 38 that have no magnetic order."}, "notes": ["The moments are spins alone, and a site's is that within a sphere whose radius is about 0.4 of its atom's shortest bond. That holds only a third to three quarters of a 4d or 5d ion's spin.", "The values with spin–orbit coupling rest on a further run, with no atom moved and the spins started along c. All the others leave it out.", "Without a U, r²SCAN can turn an insulating oxide or halide with moments into a metal.", "The magnetic orders were compared without spin–orbit coupling, which is strong on Rh, and can change which is lowest.", "r²SCAN can give a metal moments that are too large, or that the real one lacks, and can choose the wrong order."], "caution": "Some of these results are doubtful; see the notes after them.", "values": {"magnetic_order": "antiferromagnetic", "kind_of_order_is_decided_in_this_method": false, "net_moment_μB_per_formula_unit": 0.0, "site_moments_μB": {"Rh": [0.89, -0.89], "O": [0.13, -0.13]}, "with_spin_orbit": {"sizes_of_spin_moments_μB": {"Rh": 0.88}}, "without_it_on_the_same_k_points": {"sizes_of_spin_moments_μB": {"Rh": 0.89}}, "list_of_orders": [{"order": "the ground state's order (spins opposed in none of the Rh–Rh pairs at 5.40 Å and all at 6.17 Å)", "energy_meV_per_magnetic_atom": -2.3}, {"order": "parallel spins", "energy_meV_per_magnetic_atom": 0}, {"order": "spins opposed in 2/3 of the Rh–Rh pairs at 5.40 Å and 1/3 at 6.17 Å", "energy_meV_per_magnetic_atom": 79}, {"order": "spins opposed in 2/3 of the Rh–Rh pairs at 5.40 Å and 2/3 at 6.17 Å", "energy_meV_per_magnetic_atom": 79}]}, "structure": {"cell": {"a": 5.396, "c": 10.642}, "sites": [["Sr", "2b", 0, 0, 0], ["Bi", "2c", "1/3", "2/3", 0.25], ["Rh", "2d", "2/3", "1/3", 0.25], ["O", "12i", 0.0254, 0.3832, 0.6458]], "relaxed_in": "r²SCAN", "starting_structure": "a calculated one from the Alexandria database"}, "ground_state": {"method": "r²SCAN", "program": "dft", "energy_above_hull_meV_per_atom": 79}, "notes_on_the_results": {"notes": ["By their coarse meshes of k-points, the list's energies can be several meV off.", "The magnetic order is undecided, since the lowest states are too close to rank with confidence. One of them has a net moment of 2.0 μB per formula unit, and the values are for another. Spins are parallel out to 5.40 Å, and opposed in all of the Rh–Rh pairs at 6.17 Å and in all at 8.19 Å. The spins form alternating (001) layers, 5.3 Å apart.", "This is the lowest state found from 15 collinear starts. The list's distances and energies, per Rh, are from rougher runs with fewer k-points, on one structure close to the final one. With the two compared states relaxed and with the full k-points, this state lies 0.1 meV per Rh below parallel spins. The list leaves out further states, from +86 up.", "The starting structure's symmetry leaves electrons in a partly filled degenerate level, so strains that split it were tried too, and led to this state. Parallel spins weren't found with the same distortion, so the small difference between the two may hold more than a coupling of the spins.", "A distortion to a lower symmetry strains the crystal by up to 0.2%, which is averaged out in the structure that is given."]}}